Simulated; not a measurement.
{"formula": "Sr2Ir4GaSn3", "space_group": "P-4m2", "property": "electric field gradients and quadrupole couplings", "method": {"name": "r²SCAN", "program": "dft", "known_error": "These runs use's own PAW data, which differ from the ground state's."}, "notes": ["The gradients are for atoms at rest. Vzz is the tensor's principal value of largest size. A coupling is the size of eQVzz/h, for the isotope's tabulated quadrupole moment Q (Stone, IAEA, INDC(NDS)-0833, 2021). A site's number counts its element's sites in the structure's order.", "Spin–orbit coupling is left out, which can move the gradients at and beside Ir and Sn. In our tests it moved some heavy elements' by next to nothing, and Bi's in Bi₂Se₃ by over half."], "caution": "Some of these results are doubtful; see the notes after them.", "structure": {"cell": {"a": 4.44, "c": 10.897}, "sites": [["Sr", "2g", 0, 0.5, 0.2501], ["Ir", "1a", 0, 0, 0], ["Ir", "1b", 0.5, 0.5, 0], ["Ir", "2g", 0, 0.5, 0.6262], ["Ga", "1c", 0.5, 0.5, 0.5], ["Sn", "1d", 0, 0, 0.5], ["Sn", "2g", 0, 0.5, 0.8698]], "relaxed_in": "r²SCAN", "starting_structure": "a calculated one from the Alexandria database"}, "values": {"sites": {"Sr": {"Vzz_1e21_V_per_m2": 1.47, "asymmetry": 0.13, "isotope": "87Sr", "quadrupole_coupling_size_MHz": 10.9, "highest_NQR_line_MHz": 1.81}, "Ir1": {"Vzz_1e21_V_per_m2": 9.42, "asymmetry": 0.0, "Vzz_axis": "along c", "isotope": "191Ir", "quadrupole_coupling_size_MHz": 186, "highest_NQR_line_MHz": 93.0}, "Ir2": {"Vzz_1e21_V_per_m2": 9.77, "asymmetry": 0.0, "Vzz_axis": "along c", "isotope": "191Ir", "quadrupole_coupling_size_MHz": 193, "highest_NQR_line_MHz": 96.4}, "Ir3": {"Vzz_1e21_V_per_m2": -11.0, "asymmetry": 0.86, "Vzz_axis": "along c (towards a neighbouring Sn)", "isotope": "191Ir", "quadrupole_coupling_size_MHz": 217, "highest_NQR_line_MHz": 121}, "Ga": {"Vzz_1e21_V_per_m2": -0.95, "asymmetry": 0.0, "isotope": "69Ga", "quadrupole_coupling_size_MHz": 3.94, "highest_NQR_line_MHz": 1.97}, "Sn1": {"Vzz_1e21_V_per_m2": -6.7, "asymmetry": 0.0}, "Sn2": {"Vzz_1e21_V_per_m2": -6.66, "asymmetry": 0.01}}}, "ground_state": {"method": "r²SCAN", "program": "dft", "energy_above_hull_meV_per_atom": 23, "magnetic_order": "none"}, "notes_on_the_results": {"notes": ["By Löwdin's projections in the DFT code, Ir1's d orbitals hold 8.20 electrons, and dxy + dx²−y² − (dxz + dyz)/2 − dz² is −0.20, with z along the axis of Vzz; Ir2's d orbitals hold 8.20 electrons, and dxy + dx²−y² − (dxz + dyz)/2 − dz² is −0.20, with z along the axis of Vzz; Ir3's d orbitals hold 8.27 electrons, and dxy + dx²−y² − (dxz + dyz)/2 − dz² is +0.05, with z along the axis of Vzz. These counts move charge from anions to cations, so they compare only between sites with like neighbours, and to about 0.03 electron. A positive imbalance makes Vzz more positive, but uneven p orbitals, which aren't counted, often outweigh it.", "The gradient at Ir1, Ir2 and Ir3 is less sure than the known error says.", "At Sr, Ga, Sn1 and Sn2, a coarser mesh of k-points may change the gradient by up to a quarter, or by 0.04 × 10²¹ V/m² where it is small.", "Where the asymmetry is near 1, Vzz's sign and axis say little."]}, "run_times": {"this_property": ["r²SCAN single point with electric field gradients (10 atoms, 1,960 k-points): 4.0 min on 4 vCPUs (Intel Xeon).", "r²SCAN single point with electric field gradients on a coarser k-mesh as a check (10 atoms, 800 k-points): 76 s on 4 vCPUs (Intel Xeon).", "r²SCAN single point (10 atoms, 384 k-points): 42 s on 4 vCPUs (AMD EPYC).", "Together these used 24 vCPU-minutes."]}}